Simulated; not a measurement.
{"subject": "Diffusion of one Si adatom on Fe(100)", "series": ["Adatoms on Fe(100), in which the adatom changes", "Si adatoms on metals' bcc (100) faces, in which the substrate's metal changes"], "method": {"RPBE": "Plane-wave PAW in the DFT code, with a cutoff of 420 eV (the middle of a smooth one), 3 × 3 k-points centred on Γ, Gaussian smearing of 0.15 eV extrapolated to zero, and a dipole correction. Spin is collinear, with a free moment. Each site and saddle is converged to 0.03 eV/Å on DFT's own forces, and each saddle's DFT curvature along its path is negative or nearly zero, unless a doubt says otherwise. Forces had an SCF tolerance of 1e-6 eV an atom, which is looser than the default. Each energy had the default, and the program's search for lower electronic states. In a magnetic slab that search keeps the order of the slab's moments.", "r²SCAN+rVV10": "Converged in the same way at its own lattice constant (-0.2%), with a cutoff of 510 eV. Its points began at RPBE's, and it had no search of its own for other sites or paths.", "search": "The learned potential PET-OMat-S v1.0.0, corrected to this case's 14 RPBE points, proposed the structures. From 5 unlike places it found 1 site and traced 1 path between sites, and 2 exchanges with one surface atom, of which DFT followed the lowest if it came within about 0.6 eV of the hops. Every energy here is DFT's, but which sites a saddle joins, and the stability of each point in other directions, rest on that corrected potential.", "left_out": "The energies have no zero-point or thermal part, and no spin–orbit coupling. The cell is neutral, and the surface has no defects but those named."}, "known_errors": ["Against 87 measured barriers on flat faces, mostly of metals, r²SCAN+rVV10's median error is 26% (0.08 eV), more often too high than too low, which misses our mark of 20%. Between cases that share an adatom or a substrate and differ by over 0.1 eV, it has the right order in 169 of 186 pairs, with a mean error of 47% of the mean difference. The measurements have errors too, and those of different laboratories sometimes differ severalfold. On the 67 that all three have, the median errors are 25% in r²SCAN+rVV10, 26% in PBEsol and 19% in RPBE.", "Against 26 measured adsorption energies of metal atoms, nearly all on metals, r²SCAN+rVV10's median error is 26% (0.53 eV; always guessing the measured median gives 15%), and it binds too strongly in 21. That misses our mark of 10%.", "A harder search from other starts, begun on another potential, was made for 24 random cases of this sort. It changed none of 31 barriers by over 0.03 eV, and 2 more had a value in only one of the searches. Rearranged structures are only met by chance, and it met one over 0.1 eV below the usual search's lowest in 1 of those cases. In one its lowest site was 1.6 eV (20%) higher.", "In 15 random cases on flat metals, two more layers with a finer k-mesh and more vacuum changed barriers by a mean of 0.01 eV (2% of their mean size) and at most 0.03 eV, and adsorption energies by a mean of 0.04 eV (1% or less of their mean size) and at most 0.14 eV. In 1 case the larger cell gave no barrier. In one more the two cells' lowest sites were unlike structures, 2.8 eV apart.", "In 11 random cases on flat metals, a wider cell changed barriers by a mean of 0.01 eV (3% of their mean size) and at most 0.07 eV, and adsorption energies by a mean of 0.04 eV (1% of their mean size) and at most 0.11 eV. In one more the two cells' lowest sites were unlike structures, 1.1 eV apart."], "meanings": "An adsorption energy is from the clean slab and the free atom, and is negative where the atom binds. A barrier for hopping is the highest saddle on the lowest route that was found from the adatom's lowest site to a copy of it, less that site's energy. A structure counts as rearranged, and not as a site, if an atom of the slab has left its place, or if the adatom lies over 2 Å below where it would touch the slab from above (by covalent radii). In an exchange the adatom takes a surface atom's place, and that atom becomes the adatom. Its barrier also counts from the lowest site.", "energies_eV": {"barrier for hopping, in the easiest direction": {"RPBE": 0.949, "r²SCAN+rVV10": 1.312}, "barrier for exchange with a surface atom": {"RPBE": 0.697, "r²SCAN+rVV10": 1.16}, "adsorption energy": {"RPBE": -5.227, "r²SCAN+rVV10": -5.776}}, "rates_per_second": {"about": "At 25, 100, 250 and 400 °C, for crossing one copy of that saddle from the site that its barrier counts from, by transition-state theory with no tunnelling or recrossing. Every method takes RPBE's prefactors, which treat the adatom alone, on a held slab, as a quantum harmonic oscillator. The prefactors haven't been checked against measurements, and an error of 0.1 eV in a barrier changes a rate 49-fold at 25 °C and 5.6-fold at 400 °C.", "hopping, in the easiest direction": {"prefactor": "6.0e12, 5.9e12, 5.9e12, 5.9e12 (from vibrations of 7.5, 7.9 and 7.9 THz at the site, and 6.8 and 11.6 THz across the saddle)", "RPBE": "5.4e-4, 9.1e-1, 4.3e3, 4.7e5", "r²SCAN+rVV10": "4.0e-10, 1.1e-5, 1.4e0, 8.9e2"}, "exchange with a surface atom": {"prefactor": "6.0e12, 5.9e12, 5.9e12, 5.9e12 (assumed to be that for hopping in the easiest direction, so these rates may be tenfold off or more)", "RPBE": "9.8e0, 2.3e3, 1.1e6, 3.6e7", "r²SCAN+rVV10": "1.5e-7, 1.3e-3, 4.0e1, 1.2e4"}}, "routes_in_RPBE": {"barrier for hopping, in the easiest direction": "Routes of this height span the whole plane. On the corrected potential one of them has 1 move, of 2.9 Å, and advances by (-2.9, 0.0) Å.", "barrier for exchange with a surface atom": "On the corrected potential the Fe atom that is pushed out ends 3.9 Å from where the adatom was."}, "sites_and_saddles_in_RPBE": {"lowest site": {"place": "a fourfold hollow", "nearest_neighbours_A": "4 Fe at 2.37, 1 Fe at 2.53", "height_over_the_clean_slab's_outermost_atom_A": 1.11, "most_displaced_atom_of_the_slab": "Fe, by 0.09 Å", "adatom's_Bader_charge_e": -0.3, "adatom's_Hirshfeld_moment_muB_along_the_top_layer's": -0.16, "change_in_the_work_function_eV": 0.23, "atoms_around_the_adatom_A": "Si 0.00 0.00 0.00; Fe -1.49 -1.49 -1.09; Fe 1.49 1.49 -1.09; Fe 1.49 -1.49 -1.09; Fe -1.49 1.49 -1.09; Fe 0.00 0.00 -2.53; Fe 2.87 0.00 -2.52; Fe 0.00 -2.87 -2.53; Fe -2.87 0.00 -2.53; Fe 0.00 2.87 -2.53"}, "saddle of the hop": {"energy_over_the_lowest_site_eV": 0.949, "place": "a bridge", "nearest_neighbours_A": "2 Fe at 2.20, 1 Fe at 2.64", "height_over_the_clean_slab's_outermost_atom_A": 0.93, "most_displaced_atom_of_the_slab": "Fe, by 0.57 Å", "adatom's_Bader_charge_e": -0.11, "adatom's_Hirshfeld_moment_muB_along_the_top_layer's": -0.16, "change_in_the_work_function_eV": 0.22, "adatom's_rough_share_of_the_motion_along_the_path": 0.85, "atoms_around_the_adatom_A": "Si 0.00 0.00 0.00; Fe 0.01 -2.00 -0.91; Fe 0.01 2.00 -0.91; Fe -1.34 0.00 -2.27; Fe 1.35 0.00 -2.27; Fe -2.69 -1.46 -0.89; Fe -2.69 1.46 -0.89; Fe 2.69 1.46 -0.89; Fe 2.69 -1.46 -0.89; Fe -1.46 -2.94 -2.45; Fe -1.46 2.93 -2.45; Fe 0.00 -1.44 -3.82; Fe 0.00 1.44 -3.83; Fe 1.46 2.94 -2.45; Fe 1.46 -2.94 -2.45"}, "saddle of the exchange": {"energy_over_the_lowest_site_eV": 0.697, "nearest_neighbours_A": "1 Fe at 2.34, 1 Fe at 2.36, 2 Fe at 2.39, 1 Fe at 2.66", "height_over_the_clean_slab's_outermost_atom_A": 0.62, "most_displaced_atom_of_the_slab": "Fe, by 1.35 Å, with its neighbours 1 Si at 2.36, 1 Fe at 2.36, 2 Fe at 2.42, 1 Fe at 2.74 Å", "adatom's_Bader_charge_e": -0.27, "adatom's_Hirshfeld_moment_muB_along_the_top_layer's": -0.13, "change_in_the_work_function_eV": 0.18, "adatom's_rough_share_of_the_motion_along_the_path": 0.51, "atoms_around_the_adatom_A": "Si 0.00 0.00 0.00; Fe 0.59 0.59 -2.18; Fe -1.67 -1.67 0.06; Fe 2.14 -0.87 -0.60; Fe -0.87 2.14 -0.60; Fe 1.83 1.83 -0.59; Fe 0.50 -2.19 -1.92; Fe -2.19 0.50 -1.92; Fe -0.85 -0.85 -3.57; Fe -2.29 -2.29 -2.13; Fe -0.83 -3.84 -0.58; Fe -3.85 -0.83 -0.58; Fe 3.44 0.59 -2.07; Fe 0.59 3.44 -2.07; Fe 2.01 -0.87 -3.53; Fe -0.87 2.01 -3.53"}, "end of the exchange": {"nearest_neighbours_A": "1 Fe at 2.37, 1 Fe at 2.40, 3 Fe at 2.45, 2 Fe at 2.77, 1 Fe at 2.80, 2 Fe at 2.82", "height_over_the_clean_slab's_outermost_atom_A": -0.1, "most_displaced_atom_of_the_slab": "Fe, by 2.31 Å, with its neighbours 2 Fe at 2.37, 1 Si at 2.37, 1 Fe at 2.43, 1 Fe at 2.77 Å", "place": "in the place of the atom that it pushed out", "adatom's_Bader_charge_e": -0.24, "adatom's_Hirshfeld_moment_muB_along_the_top_layer's": -0.09, "change_in_the_work_function_eV": -0.03, "atoms_around_the_adatom_A": "Si 0.00 0.00 0.00; Fe -1.35 -1.36 1.40; Fe 1.42 1.42 -1.32; Fe 1.43 -1.45 -1.36; Fe -1.45 1.43 -1.36; Fe -1.44 -1.44 -1.36; Fe -0.03 2.77 0.08; Fe 2.77 -0.03 0.08; Fe -0.01 -0.01 -2.80; Fe -2.82 -0.02 0.11; Fe -0.02 -2.82 0.11; Fe -0.01 2.85 -2.81; Fe 2.85 -0.01 -2.81; Fe -2.83 -2.83 0.16; Fe -0.01 -2.88 -2.81; Fe -2.88 -0.01 -2.81; Fe 2.86 -2.88 0.07; Fe -2.88 2.86 0.07; Fe 2.88 2.88 0.07"}}, "clean_surface": {"work_function_eV": {"RPBE": 3.71, "r²SCAN+rVV10": 3.82}, "top_layer's_d_band_centre_from_the_Fermi_level_eV": {"RPBE": {"Fe": -1.15}}, "largest_Hirshfeld_moment_of_an_atom_muB": {"RPBE": 3.12, "r²SCAN+rVV10": 3.29}}, "free_atom": {"moment_muB": {"RPBE": 2.0, "r²SCAN+rVV10": 2.0}}, "run_times": ["r²SCAN+rVV10 relaxation of a bulk metal in the DFT code (1 atoms): 10 s on 8 vCPUs (AMD EPYC).", "r²SCAN+rVV10 relaxation of a clean slab (96 atoms): 678 s on 16 vCPUs (AMD EPYC).", "RPBE relaxation of a bulk metal in the DFT code (1 atoms): 7 s on 8 vCPUs (AMD EPYC).", "RPBE relaxation of a clean slab, 2 runs (96 atoms): 72 to 321 s each on 16 vCPUs (AMD EPYC).", "search for sites and paths on the learned potential PET-OMat-S v1.0.0 (97 atoms): 83 s on 8 vCPUs (Intel Xeon).", "RPBE single points that steer the search in the DFT code, 3 runs (97 atoms): 11 to 29 s each on one H100.", "search for sites and paths on the learned potential PET-OMat-S v1.0.0, corrected to the DFT points so far, 2 runs (97 atoms): 145 to 155 s each on 8 vCPUs (Intel Xeon).", "RPBE points that settle a minimum, and its search for lower states, in the DFT code, 2 runs (97 atoms): 33 to 39 s each on one H100.", "RPBE points that settle a saddle, and its search for lower states, in the DFT code, 2 runs (97 atoms): 42 to 44 s each on one H100.", "RPBE single point of a clean slab, with the search for lower states, in the DFT code (96 atoms): 370 s on 16 vCPUs (AMD EPYC).", "RPBE states of a free atom in the DFT code (1 atoms): 31 s on 8 vCPUs (AMD EPYC).", "RPBE single points for the adatom's vibrations in the DFT code, 2 runs (97 atoms): 38 to 40 s each on one H100.", "r²SCAN+rVV10 single point of a clean slab, with the search for lower states, in the DFT code (96 atoms): 722 s on 16 vCPUs (AMD EPYC).", "r²SCAN+rVV10 states of a free atom in the DFT code (1 atoms): 153 s on 8 vCPUs (AMD EPYC).", "r²SCAN+rVV10 points that settle a minimum, and its search for lower states, in the DFT code (97 atoms): 46 s on one H100.", "r²SCAN+rVV10 points that settle a saddle, and its search for lower states, in the DFT code, 2 runs (97 atoms): 66 to 81 s each on one H100."]}